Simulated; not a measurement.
{"formula": "Sr3Sn2O7", "space_group": "Cmcm", "property": "barrier to an ion's migration", "of": {"ion": "O", "charge": -2, "mechanism": "vacancy", "path": "the easiest"}, "method": {"name": "r²SCAN in a supercell, on paths from nudged elastic bands in the learned potential PET-MAD", "program": "The DFT code, with UPET 0.3.1 and ASE 3.30 for the paths", "known_error": "For doubly charged ions in crystals without moments we have compared only four barriers with measurements, which plain r²SCAN missed by 0.1 to 0.3 eV, three of them too low."}, "notes": ["The barrier is the least energy, above the lowest form of one isolated vacancy, at which the hops that were found join into an endless path. The energy to make the vacancy, its binding to other defects, and zero-point motion are left out.", "The supercell has 96 atoms and repeats every 8.1 Å, with the crystal's lattice held. The vacancy is made by removing O²⁻, against a uniform background charge, so no polaron goes with it.", "The potential's own figures come from structures that the learned potential PET-MAD relaxed and DFT didn't. The potential was trained on r²SCAN, and has no notion of charge.", "The limiting hop is that of DFT's path, and needn't be the one that sets the potential's own barrier.", "An element's sites are numbered in the order in which the structure lists them.", "The search follows a limited number of forms and hops, and can miss a lower path.", "Fixed settings of the search for hops, unless a run says otherwise: BFGS relaxes the defect's forms to 0.015 eV/Å or for 150 steps, whichever comes first. Each hop is first relaxed halfway along, in up to 5 of the roomiest ways past the atoms in between. Only hops that may bear on a barrier, and a few more, get a band, by one of those ways. Another way gets one only if its middle lies below that band's top, so a lower way can be missed. A band starts with 5 to 9 images between its ends, and has springs of 1 eV/Å² and the improved tangent. FIRE moves it to 0.3 eV/Å or for 25 steps, and then, with its top image climbing and looser limits for the others, to 0.04 eV/Å or for 80 steps. A band that passes a resting place is split there. A top image that hasn't settled is then moved on its own, by BFGS. A hop is given up if its ends relax to other places, if over 0.12 eV/Å is left on its top image, or if an atom jumps over 2.2 Å between images. In a larger cell BFGS relaxes each form and saddle to 0.01 eV/Å or for 110 steps, with a saddle kept from moving along its band. Any band still running 120 minutes into the search is stopped, and so is any relaxation at 180 minutes.", "Fixed settings of DFT's correction of a hop: it takes up to 10 quasi-Newton steps, which start from the potential's force constants and move no atom over 0.2 Å. They end once the next is predicted to change the energy by under 0.02 eV, or 0.06 after the last that is allowed, and that change is added. A saddle whose first forces reach 0.15 eV/Å (rms) is also tested by a step off it, if any step is left.", "The values leave out spin–orbit coupling.", "The remaining notes are on the crystal's structure and ground state.", "The gap in r²SCAN is typically 20 to 30% too narrow, by our tests."], "caution": "Some of these results are doubtful; see the notes after them.", "structure": {"cell": {"a": 20.539, "b": 5.798, "c": 5.722}, "sites": [["Sr", "4c", 0, 0.2468, 0.25], ["Sr", "8g", 0.1868, 0.2387, 0.25], ["Sn", "8g", 0.0985, 0.7489, 0.25], ["O", "4c", 0, 0.6836, 0.25], ["O", "8e", 0.0843, 0, 0], ["O", "8e", 0.3898, 0, 0], ["O", "8g", 0.197, 0.8036, 0.25]], "relaxed_in": "r²SCAN", "starting_structure": "a calculated one from the Materials Project"}, "values": {"barrier_eV": 0.6, "path_crosses_the_crystal": "along c", "hops_calculated_in_DFT": [{"between": "O4 and O2", "length_Å": 2.95, "saddle_above_the_lowest_form_eV": 0.6}, {"between": "O4 and O3", "length_Å": 2.88, "saddle_above_the_lowest_form_eV": 0.63}, {"between": "O1 and O2", "length_Å": 2.9, "saddle_above_the_lowest_form_eV": 0.68}, {"between": "O1 and O3", "length_Å": 2.88, "saddle_above_the_lowest_form_eV": 0.75}], "energy_above_the_lowest_form_eV": {"O1": 0.0, "O4": 0.2, "O2": 0.22, "O3": 0.27}, "neighbours_of_the_moving_ion": {"at_the_limiting_saddle": "1 Sn at 1.96 Å and 2 Sr at 2.39 Å", "nearest_other_atom_there": "O at 2.80 Å", "nearest_Sn_there_had_they_not_moved": "1.84 Å", "nearest_Sn_when_it_is_on_its_lattice_site": "2 at 2.06 Å"}, "by_the_learned_potential_alone": {"barrier_without_size_correction_eV": 0.74, "energies_along_the_limiting_hop_without_size_correction_eV": [0.23, 0.28, 0.35, 0.77, 0.56, 0.33, 0.3], "limiting_hop_bows_by_Å": 0.3}}, "ground_state": {"method": "r²SCAN", "program": "dft", "energy_above_hull_meV_per_atom": 1, "magnetic_order": "none"}, "notes_on_the_results": {"notes": ["In PET-MAD the perfect supercell is slightly unstable: relaxed from small random shifts, its atoms end up to 0.22 Å from their sites, and its energy falls by 1.5 meV per atom, or 0.14 eV in all. The hops are those of the distorted supercell, with one of each kind standing for the rest.", "As the potential relaxes it in this supercell, without DFT, the vacancy is lowest at O1. It is 0.23 eV higher at O4, 0.30 eV higher at O2 and 0.32 eV higher at O3.", "The barrier isn't corrected for the strain between the defect and its periodic copies, which is often worth 0.1 eV. The potential's correction, from a cell of 288 atoms (11.6 Å), wasn't applied, since its energies shift there against each other by up to 0.32 eV, which is more than strain would explain, so the cell's size may matter more than usual.", "On the potential's vacancy and saddle, r²SCAN found forces of 0.11 eV/Å (rms). Relaxing them in r²SCAN moved atoms by up to 0.08 Å. That took 1 step for the vacancy and 1 step for the saddle.", "Of 23 candidate hops, the potential has a finished band for 11. With no correction for the cell's size, it has the limiting hop's top at 0.77 eV. The lowest hops that this calculation left to the potential are one from O2 to O3, of 2.95 Å in the ab plane, with its top at 1.32 eV; one from O2 to O2, of 2.86 Å along c, at 1.40 eV; one from O4 to O4, of 3.66 Å in the bc plane, at 2.03 eV. Those with no finished band include one from O4 to O4, of 3.63 Å in the ab plane, whose roughly relaxed middle lies at 1.99 eV.", "By the potential alone, on structures that it relaxed and with its size corrections, joining hops into one network in the bc plane takes 0.05 eV more than its own easiest path.", "Joining hops into one network in all three directions takes 1.84 eV, by a calculation that rests partly on structures which only the potential PET-OMat relaxed.", "In the supercell the potential has 0.82 eV for the saddle that limits its own easiest path, and on the same structures, with no atom moved, a second potential, PET-OMat, has 0.79 eV."]}, "run_times": {"this_property": ["The learned potential PET-MAD, relaxations and nudged elastic bands for a vacancy's hops, then single points of the smaller cell in PET-OMat (95 atoms, at least 11 paths, minima and saddles relaxed again with 287 atoms): 37 min on 16 vCPUs (AMD EPYC).", "The learned potential PET-MAD, finite-difference Hessian to precondition DFT's steps, 8 runs (95 atoms): 94 s to 2.7 min each on 4 vCPUs, summing to 19 min.", "r²SCAN single point, 16 runs (95 atoms, 1 k-point, charged cell): 27 to 45 s each on 4 vCPUs (AMD EPYC), summing to 10 min.", "Together these used 12 vCPU-hours."]}}